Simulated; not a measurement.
{"formula": "LaAgMo2O8", "space_group": "I-4", "property": "large polarons", "method": {"name": "r²SCAN, by Fröhlich's model and Feynman's solution of it, from the band masses, the Born charges and the vibrations at Γ", "program": "dft", "known_error": "In our tests on six simple semiconductors and halides, the electrons' coupling lay within 20% of the value that follows from measurements in five (listed by Devreese, arXiv:cond-mat/0004497) and was half of it in CuCl (whose measured phonon we took from memory), and holes, edges of d or f bands and compounds of Pb, Bi or Po weren't tested."}, "notes": ["Masses are in electron masses, at the polar phonons' energy from each band edge, and α is the Fröhlich coupling. The model leaves out short-range forces, which can trap a carrier whatever its α.", "Here k is in the reciprocal vectors of the cell that is given.", "The remaining notes are on the crystal's structure and ground state.", "r²SCAN puts Cu's and Ag's filled d levels too high, so such a compound's gap is typically 0.8 to 1.5 eV too narrow, and can close."], "caution": "Some of these results are doubtful; see the notes after them.", "values": {"electron_frohlich_coupling": 3.8, "electron_polaron_binding_meV": 196, "electron_polaron_mass_m_e": null, "hole_frohlich_coupling": 8.43, "hole_polaron_binding_meV": null, "hole_polaron_mass_m_e": null, "mean_longitudinal_polar_phonon_meV": 48}, "structure": {"cell": {"a": 5.372, "c": 11.588}, "sites": [["Ag", "2a", 0, 0, 0], ["La", "2c", 0, 0.5, 0.25], ["Mo", "2b", 0, 0, 0.5], ["Mo", "2d", 0, 0.5, 0.75], ["O", "8g", 0.1407, 0.2336, 0.4133], ["O", "8g", 0.1482, 0.7372, 0.832]], "relaxed_in": "r²SCAN", "starting_structure": "a calculated one from the Alexandria database"}, "ground_state": {"method": "r²SCAN", "program": "dft", "energy_above_hull_meV_per_atom": 0, "magnetic_order": "none"}, "notes_on_the_results": {"notes": ["ε∞ is 4.45 and ε₀ is 13.0, and 1/ε∞ − 1/ε₀, as a mean over directions, is 0.148. The longitudinal polar modes that screen most lie between 22 and 111 meV. One mean stands for them only roughly.", "Electrons, at a point near k = (0, 0, 0.58): the conductivity mass is 1.9, and α uses ⟨√m⟩² = 2.1. Summed over the polar modes, α is 3.80, and with a mean phonon of 49 meV the length √(ħ/2mω) is 6.1 Å. The polaron is bound by 196 meV, and its mass is 6.2. With the band's anisotropy, the coupling adds to the polaron's mass, to first order, as α = 4.92 would in a round band. By direction and band, the masses run from about 1.2 to 17 or more, so one mass stands for them only roughly. The band is no ellipsoid, and by a rough estimate its warping could change the polaron's mass by over a fifth. So the polaron's mass counts as no value.", "Holes, at a point near k = (0.12, 0.14, 1): the conductivity mass is 9.8, and α uses ⟨√m⟩² = 10. Summed over the polar modes, α is 8.43, and with a mean phonon of 48 meV the length √(ħ/2mω) is 2.8 Å. The polaron is bound by 503 meV, and its mass is 450. The polaron's binding and mass count as no value, since so strongly coupled a carrier may well trap itself and hop, which a large polaron's model doesn't describe.", "Each band within 0.12 eV of an edge is calculated out to 0.4 Å⁻¹ from it, and interpolated smoothly between the calculated directions. The conductivity mass is from the carriers' mean squared speed in those bands, by Boltzmann's weights. Their kT is set to two fifths of the phonons' energy, so that a parabolic band's current would be carried at that energy.", "For the coupling and the range of masses, a band is taken as a parabola in each direction, which understates α and the polaron's mass where it flattens further out. Where it doesn't reach the phonons' energy, the parabola is fitted where it comes nearest to that, and is rough. In the coupling, a split-off band counts by its Boltzmann factor at 300 K, or is left out if it's over 0.04 eV away and flat in some direction. A polaron's mass is the conductivity mass times the factor that Feynman's whole solution gives for the ellipsoid that best fits its band."]}, "run_times": {"this_property": ["r²SCAN DFPT Γ-point phonons, permittivity and Born charges with their ground state (12 atoms, 5×5×5 k-mesh, further k-points of its own for the field's response): 27 s on 16 vCPUs (AMD EPYC).", "r²SCAN single point with band energies, 3 runs (12 atoms, 75 k-points): from 11 s (bands at 1 k-point) to 45 s (bands at 99 k-points) on 4 vCPUs (Intel Xeon), summing to 68 s.", "r²SCAN single point with band energies (12 atoms, 75 k-points, bands at 197 k-points): 12 s on 16 vCPUs (AMD EPYC).", "r²SCAN single point with band energies (12 atoms, 75 k-points, bands at 169 k-points): 50 s on 4 vCPUs (Intel Xeon).", "Together these used 18 vCPU-minutes."]}}